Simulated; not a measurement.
{"formula": "ZrSiO4", "space_group": "I4_1/amd", "property": "the elastic constants, and the bulk, shear and Young's moduli", "method": {"name": "small strains, starting from the crystal as relaxed in LDA", "program": "our DFT code", "run_in": "LDA", "as_run": ["Our DFT code strained the relaxed crystal, in LDA."], "in_general": "The cell is strained slightly along each independent direction, its atoms are relaxed, and the elastic constants are read from the stresses, in the ground state's own method and magnetic order. The moduli are Hill's means for a dense polycrystal at 0 K. They say how a perfect crystal gives at first, and nothing of when it yields or breaks. Our DFT code, VASP or ABINIT gives the forces and stresses, and our own scripts fit the constants to them. Outside our DFT code they also relax the atoms, and they correct VASP's stress for its cutoff."}, "notes": ["Our DFT code strained the relaxed crystal, in LDA."], "structure": {"origin_choice": 2, "cell": {"a": 6.561, "c": 5.936}, "sites": [["Zr", "4a", 0, 0.75, 0.125], ["Si", "4b", 0, 0.25, 0.375], ["O", "16h", 0, 0.0654, 0.1941]], "relaxed_in": "LDA", "starting_structure": "a measured one from the Crystallography Open Database"}, "values": {"bulk_modulus_in_GPa": 236, "shear_modulus_in_GPa": 107, "Young's_modulus_in_GPa": 278}, "notes_on_the_results": {"notes": ["Elastic constants in GPa (atoms relaxed under strains of about 1%, x along a and y in the plane of a and b): C₁₁ = 437, C₁₂ = 74.4, C₁₃ = 157, C₃₃ = 492, C₄₄ = 109, C₆₆ = 46.7.", "A polycrystal, by Hill's mean: bulk modulus 236 GPa, shear modulus 107 GPa, Young's modulus 278 GPa, Poisson's ratio 0.30."]}, "run_times": {"this_calculation": ["Our DFT code, LDA relaxation in a fixed cell for the elastic constants, 2 runs (12 atoms, 192 k-points): 25 s (7 steps) and 25 s (6 steps) on 16 vCPUs (Intel Xeon).", "Our DFT code, LDA relaxation in a fixed cell for the elastic constants, 2 runs (12 atoms, 192 k-points, 4 steps): 14 s each on 4 vCPUs (Intel Xeon).", "Together these used 15 vCPU-minutes."]}}